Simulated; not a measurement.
{"formula": "AuAlTe", "space_group": "C2/m", "property": "Seebeck coefficient against doping and temperature", "of": {"carriers": "holes"}, "method": {"name": "Boltzmann equation at a constant relaxation time, on HSE06's bands with spin–orbit coupling, as our own script fitted them to its levels and r²SCAN's", "program": "The DFT code and BoltzTraP2 26.3.1", "known_error": "In our tests on five undoped semimetals at 300 K, it had the wrong sign in two, and missed the measured coefficients by 8 to 79 μV/K, while it gave another, Fe₂VAl, a false gap of about 1 eV. In later tests with the DFT code on ScAs and WSi₂, whose bands overlap by over 1 eV, it had the right signs, and missed their small coefficients by up to 7 μV/K. Our only test on a doped crystal whose bands overlap by over 0.1 eV in r²SCAN was Cu₃SbSe₄, which is really a semiconductor, and there it missed measured coefficients by up to 370 μV/K."}, "notes": ["BoltzTraP2 interpolated the bands from 617 k-points that symmetry leaves distinct, and misses further points near the edges by about 10 meV.", "Each mass is that of one parabolic band with as many holes and the same conductivity or Seebeck coefficient. Those are of the holes alone, and count the undoped crystal's own among them.", "The values without an axis are for grains of all orientations side by side. In so low a symmetry the axes are the conductivity's principal ones, which are found anew at each doping and temperature.", "While one sign of carrier conducts, the coefficient depends on how the relaxation time changes with energy, and not on its length. The second set of values has scattering in proportion to the density of states, which in doped crystals missed measurements by more, nearly always falling short, and sometimes had the wrong sign. Among undoped semimetals it had the measured sign in CoSi, NbP, NbAs, TaAs and ScAs, but on r²SCAN's bands not in Fe₂VAl.", "Doping only moves the Fermi level in the static crystal's bands, which is crude at 10²¹ per cm³. Phonon drag and polarons are left out, and whether the crystal can be so doped or so heated isn't calculated."], "caution": "Some of these results are doubtful; see the notes after them.", "structure": {"cell": {"a": 11.19, "b": 4.342, "c": 6.72, "beta": 116.63}, "sites": [["Au", "4i", 0.071, 0, 0.3308], ["Al", "4i", 0.3225, 0, 0.4783], ["Te", "4i", 0.3934, 0, 0.15]], "relaxed_in": "r²SCAN+rVV10", "starting_structure": "a calculated one from the Alexandria database"}, "values": {"net_doping_per_cm3": [1e+18, 1e+19, 1e+20, 1e+21], "seebeck_coefficient_microvolt_per_K": {"300 K": [-9, -8, -4, 19], "600 K": [-14, -14, -4, 35], "900 K": [-16, -15, -3, 47]}, "seebeck_coefficient_with_scattering_by_density_of_states_microvolt_per_K": {"300 K": [8, 8, 12, -5], "600 K": [24, 24, 28, 3], "900 K": [37, 37, 39, 13]}, "seebeck_coefficient_by_axis_microvolt_per_K": {"best conducting": {"300 K": [-1, 0, 15, 21], "600 K": [1, 1, 10, 39], "900 K": [6, 7, 19, 54]}, "second": {"300 K": [5, 7, 3, 16], "600 K": [13, 15, 28, 30], "900 K": [23, 25, 38, 41]}, "third": {"300 K": [-45, -46, -59, 27], "600 K": [-84, -86, -104, 42], "900 K": [-118, -120, -134, 27]}}, "conductivity_over_relaxation_time_1e18_per_ohm_m_s": {"300 K": [46, 46, 45, 100], "600 K": [49, 49, 48, 99], "900 K": [53, 53, 53, 98]}, "conductivity_over_relaxation_time_by_axis_1e18_per_ohm_m_s": {"best conducting": {"300 K": [54, 54, 55, 150], "600 K": [57, 57, 58, 150], "900 K": [63, 63, 65, 150]}, "second": {"300 K": [52, 52, 54, 140], "600 K": [55, 55, 58, 140], "900 K": [60, 60, 63, 140]}, "third": {"300 K": [33, 32, 25, 9.3], "600 K": [34, 34, 27, 9.5], "900 K": [37, 36, 30, 10]}}, "undoped_seebeck_coefficient_microvolt_per_K": {"300 K": -9, "600 K": -15, "900 K": -16}, "undoped_seebeck_coefficient_with_scattering_by_density_of_states_microvolt_per_K": {"300 K": 8, "600 K": 24, "900 K": 37}, "undoped_seebeck_coefficient_by_axis_microvolt_per_K": {"best conducting": {"300 K": -1, "600 K": 0, "900 K": 6}, "second": {"300 K": 5, "600 K": 13, "900 K": 23}, "third": {"300 K": -44, "600 K": -83, "900 K": -117}}, "undoped_conductivity_over_relaxation_time_1e18_per_ohm_m_s": {"300 K": 46, "600 K": 49, "900 K": 53}, "undoped_conductivity_over_relaxation_time_by_axis_1e18_per_ohm_m_s": {"best conducting": {"300 K": 54, "600 K": 57, "900 K": 63}, "second": {"300 K": 52, "600 K": 55, "900 K": 60}, "third": {"300 K": 33, "600 K": 34, "900 K": 37}}, "undoped_carriers_of_each_sign_per_cm3": {"300 K": 2e+20, "600 K": 2.2e+20, "900 K": 2.6e+20}, "fermi_level_below_the_valence_band_top_eV": {"300 K": [0.34, 0.34, 0.37, 0.76], "600 K": [0.34, 0.35, 0.38, 0.75], "900 K": [0.36, 0.36, 0.39, 0.74]}, "conductivity_mass_in_electron_masses": {"300 K": [0.22, 0.22, 0.22, 0.28], "600 K": [0.22, 0.22, 0.23, 0.28], "900 K": [0.23, 0.23, 0.24, 0.29]}, "seebeck_mass_in_electron_masses": {"300 K": [0.35, 0.35, 0.36, 0.62], "600 K": [0.37, 0.37, 0.39, 0.58], "900 K": [0.4, 0.4, 0.42, 0.56]}, "highest_power_factor_over_relaxation_time_1e10_W_per_m_K2_s": {"300 K": 3.5, "600 K": 12, "900 K": 22}, "doping_at_that_power_factor_per_cm3": {"300 K": 1e+21, "600 K": 9e+20, "900 K": 1e+21}, "seebeck_coefficient_at_that_power_factor_microvolt_per_K": {"300 K": 19, "600 K": 36, "900 K": 48}, "overlap_of_these_bands_eV": 0.52}, "ground_state": {"method": "r²SCAN+rVV10", "program": "dft", "energy_above_hull_meV_per_atom": 59, "magnetic_order": "none"}, "notes_on_the_results": {"notes": ["The bands are r²SCAN's, corrected by a fit to HSE06's own levels at 55 k-points. Near the edges the fit misses a point that is left out of it by about 3 meV, on average.", "The bands have an overlap of 0.52 eV, against an overlap of 0.49 eV in r²SCAN with spin–orbit coupling. A narrow gap or an overlap can change much with the method, and these results with it. HSE06 was made self-consistent on a thin k-mesh, which can widen a narrow gap by about 0.05 eV.", "Within 0.3 eV of their top, the valence bands have maxima at the zone-boundary point k = (1, 0, 0) (one valley). Here k is in the reciprocal axes of the conventional cell. Valleys with a barrier of under 15 meV between them count as one.", "If the real crystal has a gap, even HSE06 may leave it too narrow or closed, since the structure was relaxed without one, which can move the bonds that set it.", "The undoped crystal's own electrons and holes change the coefficient by 10 μV/K or more up to 10²⁰ per cm³ at 300 K, up to 10²⁰ at 600 K and up to 10²⁰ at 900 K, and the second set's often at heavier doping and lower temperature too. Those values, of which some even have their sign reversed, hang on the overlap, and on giving electrons and holes the same relaxation time.", "The undoped values hang on the overlap, and the coefficient above all on the assumption that electrons and holes have the same relaxation time. At 300, 600 and 900 K the two sets disagree even in its sign, so the bands alone don't settle it.", "The highest power factor is sought among the dopings of 10¹⁷ to 10²¹ per cm³ that give the coefficient the carriers' own sign, and leave the Fermi level within 0.5 eV of the overlap. At 300 K it is still rising at one of those limits. At 300, 600 and 900 K its coefficient is under 100 μV/K in size, so the carriers' own conduction of heat would leave a poor thermoelectric."]}, "run_times": {"this_property": ["r²SCAN single point, 2 runs (6 atoms): 11 s (72 k-points) and 39 s (576 k-points) on 4 vCPUs (Intel Xeon).", "r²SCAN single point with band energies, 2 runs (6 atoms, 360 k-points): 20 s (bands at 424 k-points) and 25 s (bands at 1,447 k-points) on 16 vCPUs (Intel Xeon).", "r²SCAN single point with band energies, 2 runs (6 atoms, 360 k-points): 28 s (bands at 10 k-points) and 36 s (bands at 50 k-points) on 4 vCPUs (Intel Xeon).", "r²SCAN+SOC single point with band energies, 8 runs (6 atoms, 384 k-points): from 20 s (bands at 13 k-points) to 67 s (bands at 151 k-points) on 16 vCPUs (Intel Xeon), summing to 5.6 min.", "Gaussian-process model of a hybrid's correction to the bands, 3 runs: 1 s each on 4 vCPUs (AMD EPYC), summing to 3 s.", "HSE06+SOC single point with band energies, 2 runs (6 atoms, 36 k-points, light settings): 53 s (bands at 23 k-points) and 1.9 min (bands at 19 k-points) on 16 vCPUs (Intel Xeon).", "BoltzTraP2, band interpolation and Boltzmann transport (6 atoms, 5 bands, 617 irreducible k-points): 6 s on 4 vCPUs (AMD EPYC).", "BoltzTraP2, band interpolation and search for valleys (6 atoms, 5 bands, 617 irreducible k-points): 5 s on 4 vCPUs (AMD EPYC).", "Together these used 2.6 vCPU-hours."]}}